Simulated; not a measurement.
{"formula": "BaThBr6", "space_group": "Pmma", "property": "point defect", "of": {"defect": "Y on Th's site"}, "method": {"name": "HSE06 supercell at one k-point, with the atoms held where r²SCAN+rVV10 left them after a search in PBEsol, and corrected for its size", "program": "VASP 6.6.1, with our DFT code for the band gap and the permittivities, and pydefect 0.10.1 for the correction", "known_error": "Only two deep acceptors' levels were checked, which were 0.06 and 0.13 eV deeper than measured; it binds localised holes less deeply than our study in r²SCAN, by up to 2 eV in the widest gaps."}, "notes": ["Charges from +1 to −1 were calculated, in a supercell of 48 atoms whose images lie 10.5 Å apart. There, at one mean-value k-point, away from Γ, VASP relaxed ten defect structures with PBEsol, and then, with r²SCAN+rVV10, the best at each charge that the defect held. A relaxation stops, often at its first step in the second functional, once it is predicted to gain under 4 meV more in the first or 8 meV in the second, and that gain is counted. One that runs out of steps may have up to 50 meV left. The size correction (after Kumagai and Oba) uses a static permittivity of 7.4 to 14.3 by axis.", "The remaining notes are on the crystal's structure and ground state.", "The gap of a halide in r²SCAN+rVV10 is typically 25 to 35% too narrow, by our tests.", "With spin–orbit coupling a gap in r²SCAN+rVV10 is usually too narrow, so it needn't be nearer the real one than the gap without."], "caution": "Some of these results are doubtful; see the notes after them.", "structure": {"cell": {"a": 9.434, "b": 4.545, "c": 11.584}, "sites": [["Ba", "2e", 0.25, 0, 0.2472], ["Th", "2f", 0.25, 0.5, 0.7682], ["Br", "2e", 0.25, 0, 0.5899], ["Br", "2f", 0.25, 0.5, 0.0405], ["Br", "4i", 0.0717, 0, 0.8622], ["Br", "4j", 0.0366, 0.5, 0.3497]], "relaxed_in": "r²SCAN+rVV10", "starting_structure": "a calculated one from the Materials Project"}, "values": {"stable_charges": null, "transition_levels": null}, "ground_state": {"method": "r²SCAN+rVV10", "program": "our DFT code", "energy_above_hull_meV_per_atom": 45, "magnetic_order": "none"}, "notes_on_the_results": {"notes": ["VASP then ran HSE06 on three of the defect's structures and on the perfect cell, with the atoms held. Those are the states that were stable in r²SCAN or might become so, and the hybrid hasn't tested any other charge. The valence-band top is the perfect cell's highest level, moved by r²SCAN's step from its k-point to the true top, and the gap of 4.0 eV is HSE06's by our DFT code. These values leave out spin–orbit coupling, which narrows the ground state's gap by 0.17 eV.", "Its levels in HSE06 aren't settled, since not every run finished soundly.", "Counting from the valence-band top, the study from r²SCAN+rVV10's energies, in the same gap, has (0/−1) at 0.99 eV. That study's energy at a charge of 0 isn't plain r²SCAN's, whose self-interaction tends to spread a carrier. The trapped hole's energy is taken from its orbital, as calculated in the same structure without that carrier.", "These further numbers aren't settled. By HSE06's own states, at 0 and −1, (0/−1) lies 0.48 eV above the valence-band top."]}, "run_times": {"this_property": ["Our DFT code, r²SCAN single point, 2 runs (16 atoms): 12 s (20 k-points) and 25 s (84 k-points) on 4 vCPUs (AMD EPYC).", "Our DFT code, r²SCAN single point with band energies, 2 runs (16 atoms, 20 k-points): 8 s (bands at 26 k-points) and 18 s (bands at 55 k-points) on 16 vCPUs (AMD EPYC).", "Our DFT code, HSE06 single point with band energies (16 atoms, 20 k-points, bands at 2 k-points): 3.4 min on 16 vCPUs (Intel Xeon).", "Our DFT code, r²SCAN single point with band energies (16 atoms, 63 k-points, bands at 4 k-points): 12 s on 4 vCPUs (Intel Xeon).", "Our DFT code, r²SCAN DFPT Γ-point phonons, permittivity and Born charges with their ground state (16 atoms, 20 k-points, further k-points of its own for the field's response): 46 s on 16 vCPUs (Intel Xeon).", "pydefect, finite-size charge corrections, 18 runs: 2 to 4 s each on 4 vCPUs (AMD EPYC), summing to 43 s.", "Its runs, timed or not, include those on the perfect crystal, and the semilocal search for the defect's structures."]}}